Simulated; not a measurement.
{"formula": "Sr3Au6Sn5", "space_group": "Pmmn", "property": "orbital make-up of the electronic states", "method": {"name": "r²SCAN, with Löwdin's projections of the states", "program": "our DFT code", "known_error": "In our tests on 61 crystals, our DFT code and VASP agreed within 0.05 eV on a centre and 1 point on a share nine times in ten, but another choice of orbitals often changes a share by 10 to 60% of itself, and typically moves a centre by 0.1 eV, or by 0.3 for an early metal's d and 0.7 for a metal's p."}, "notes": ["Our DFT code projects the states on free atoms' orbitals, made orthogonal by Löwdin's method, and our own script averages over energy, so counts and shares are approximate.", "A shell's centre is the mean energy of the middle 80% of its filled states, over all its element's atoms, and its marks are the means around their 10% and 90% points. Its count includes its share of the bonds, so a formally empty shell has one too.", "Energies are from the Fermi level, and states are counted down to −12 eV, or −17 for Sn 5s and Sn 5p. A shell may have gaps between its marks, so its centre is a mean and needn't be a level. Weight in a distant band can pull a mark far out, and the centre too.", "Densities of states are of both spins, and are converged to about 5%, except beside narrow peaks and in dips. Those at the Fermi level are averaged over about 0.1 eV, so beside a steep edge they take in its tail.", "The rest of the states lies in shells that aren't named, such as most elements' outer s, or in no orbital, as between the atoms. Most metals' empty p shells aren't projected on, so their neighbours' counts and shares take in part of that weight.", "The empty d shell of Sr is projected on for the shares, and not for the counts.", "The d shell of Sr is wide enough to take in part of the neighbours' states, so its weight at the Fermi level can be too high.", "These states are calculated without spin–orbit coupling, which would split Au 5d and Sn 5p."], "values": {"filled_shells": {"Au 5d": {"electrons_per_atom": 9.7, "centre_eV": -4.86, "lower_mark_eV": -5.9, "upper_mark_eV": -3.5}, "Sn 5s": {"electrons_per_atom": 1.7, "centre_eV": -7.41, "lower_mark_eV": -9.5, "upper_mark_eV": -2.3}, "Sn 5p": {"electrons_per_atom": 3.2, "centre_eV": -2.91, "lower_mark_eV": -6.2, "upper_mark_eV": -0.5}}, "states_at_the_fermi_level_per_eV_per_atom": 0.36, "mean_states_per_eV_per_atom_in_ranges_from_the_fermi_level": {"−1.5 to 0 eV": 0.42, "−0.3 to 0 eV": 0.31, "0 to 0.3 eV": 0.4, "0 to 1.5 eV": 0.35}, "shares_at_the_fermi_level_percent": {"Sn 5p": 49, "Sr 4d": 23, "Au 5d": 11, "Sn 5s": 4, "the rest": 13}, "states_at_the_fermi_level_per_eV_per_atom_of_its_element": {"Sr 4d": 0.39, "Au 5d": 0.094, "Sn 5s": 0.043, "Sn 5p": 0.49}}, "structure": {"origin_choice": 2, "cell": {"a": 4.66, "b": 13.865, "c": 10.531}, "sites": [["Sr", "2a", 0.25, 0.25, 0.2413], ["Sr", "4e", 0.25, 0.5657, 0.2494], ["Au", "2b", 0.25, 0.75, 0.0378], ["Au", "2b", 0.25, 0.75, 0.4873], ["Au", "4e", 0.25, 0.1084, 0.983], ["Au", "4e", 0.25, 0.5742, 0.6225], ["Sn", "2a", 0.25, 0.25, 0.7902], ["Sn", "4e", 0.25, 0.1212, 0.5243], ["Sn", "4e", 0.25, 0.5796, 0.8852]], "relaxed_in": "r²SCAN", "starting_structure": "a calculated one from the Alexandria database"}, "ground_state": {"method": "r²SCAN", "program": "our DFT code", "energy_above_hull_meV_per_atom": 22, "magnetic_order": "none"}, "notes_on_the_results": {"notes": ["Within 1.5 eV of the Fermi level the density of states, per eV and atom and averaged over about 0.1 eV, is highest (0.50) at −1.15 eV. Within 1.5 eV of the Fermi level it is lowest (0.28) at +1.15 eV."]}, "run_times": {"this_property": ["Our DFT code, r²SCAN single point with density of states, 2 runs (28 atoms, 96 k-points, 490-point k-mesh for the density of states): 2.8 to 3.8 min each on 16 vCPUs (Intel Xeon).", "Of these, the runs added for the analysis of the shells (methods run: r²SCAN) used 60 vCPU-minutes.", "Of these, the runs added for the analysis of the Fermi level (methods run: r²SCAN) used 45 vCPU-minutes.", "A calculation may also rest on runs that weren't added for it."]}}